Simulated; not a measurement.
{"material": "amorphous Zr₅₆La₃₆Hf₈ oxide", "family": "amorphous high-κ oxides", "design": {"base": "Zr", "second": "Hf", "second_percent": 8, "third": "La", "third_percent": 36, "fourth": null, "fourth_percent": 0, "nitrogen": 0}, "nominal_atomic_percent": {"Hf": 2.84, "La": 12.77, "O": 64.54, "Zr": 19.86}, "method": "One cell of this glass, which learned potentials quenched from the melt and DFT then relaxed. One cell's values scatter about the glass's. Springs kept the hot anions from pairing. So fast a quench leaves more disorder than a real glass has, and the composition may really crystallise or unmix. VASP then calculated the cells in r²SCAN+rVV10 at one k-point, without spin. A cell counts as relaxed if no force is over 0.15 eV/Å. A learned potential proposes how the ions follow a strain or a field, and directions in which it slides are pinned. That can leave one cell's modulus a fifth too high. The moduli are Voigt's averages, an upper bound. Neighbours are counted within 1.32 times the cation's usual distance to its three nearest anions, and their means are over the cations. The mean bond length averages each kind of bond's median. The formation energy is from the elements' crystals and molecules, whose runs had their own cutoff and k-meshes, with no correction. The electrons' responses are plain r²SCAN's. The spectrum is of independent electrons on a finer mesh, with the empty bands raised by HSE06's shift. Tauc's line is fitted where α is 30,000 to 200,000 per cm, and no gap is given where it ends well below the cells' lowest transitions. The index is at 633 nm, from ε∞ in a finite field, with that spectrum's dispersion.", "check_against_measurements": {"summary": "Against measurements on dense films and bulk glasses of oxides and oxynitrides, this method's mean error, and its root-mean-square error in a change, were: density 1% low and 5% (45 cases); Young's modulus 18% low and 21% (29 cases); index 1% high and 3% (34 cases); dielectric constant κ 3% low and 37% (76 cases); Tauc gap 13% low and 23% (31 cases, and 1 with no value). Over amorphous materials of all sorts, they were 1% high and 2% for 50 bond lengths, and 1% high and 13% for 53 coordination numbers. No formation energy or thermal conductivity was compared.", "properties": {"density": {"bar": "met", "least_change_taken_as_resolved": "12%"}, "Young's modulus": {"bar": "missed, with an error in a change of 21% (23% among films), against a bar of 11% and 64% for predicting no change", "least_change_taken_as_resolved": "26%"}, "refractive index": {"bar": "missed, with an error in a change of 4.1% among films, against a bar of 3.5% and 19% for predicting no change", "least_change_taken_as_resolved": "7%"}, "dielectric constant κ": {"bar": "missed, with an error in a change of 37% (45% among films), against a bar of 15% and 90% for predicting no change", "least_change_taken_as_resolved": "57%"}, "Tauc gap": {"bar": "missed, with an error in a change of 23%, against a bar of 9% and 39% for predicting no change", "least_change_taken_as_resolved": "26%"}, "mean bond length": {"bar": "missed, with an error in a change of 2.7% among films, against a bar of 2% and 22% for predicting no change", "least_change_taken_as_resolved": "4%"}, "mean coordination number": {"bar": "missed, with an error in a change of 13% (15% among films), against a bar of 10% and 69% for predicting no change", "least_change_taken_as_resolved": "17%"}}}, "known_limit": "In the comparison with measurements, five of nine films with much La or Zr had a calculated κ of 1.6 to 1.8 times the measured one, though two of LaLuO₃ had a third too little. So a rise in κ that comes from adding either may not be real.", "atoms_in_the_cell": {"Hf": 3, "La": 12, "O": 62, "Zr": 19}, "density_g_per_cm3": 5.838, "mean_coordination": 6.353, "mean_bond_length_angstrom": 2.245, "formation_energy_ev_per_atom": -3.689, "failures": ["It gave no elastic constants. They came out unstable, which this method's noise can cause."], "structure_from_the_learned_potential": {"cubic_cell_side_angstrom": 11.234, "positions_angstrom": {"Hf": [[4.034, 0.113, 7.992], [0.958, 7.246, 2.216], [8.002, 2.316, 3.256]], "La": [[2.193, 4.779, 4.413], [2.356, 9.246, 10.358], [3.857, 1.372, 1.959], [8.109, 1.123, 7.672], [4.928, 5.119, 1.622], [9.188, 6.259, 3.56], [11.103, 0.657, 0.674], [9.224, 9.556, 9.836], [5.633, 10.837, 5.118], [2.712, 5.528, 8.708], [6.022, 7.373, 8.569], [5.45, 3.331, 8.269]], "O": [[0.355, 6.871, 8.582], [5.221, 8.62, 4.227], [4.787, 9.681, 6.963], [2.76, 0.593, 6.41], [3.529, 2.008, 8.628], [7.62, 5.337, 8.167], [2.253, 9.916, 8.097], [2.025, 9.328, 5.551], [0.279, 10.34, 10.38], [1.18, 3.866, 8.099], [1.055, 2.92, 5.374], [0.64, 1.296, 7.922], [7.979, 8.52, 7.733], [9.464, 0.712, 3.234], [3.317, 3.471, 0.943], [2.434, 8.589, 2.702], [10.959, 5.756, 1.379], [6.907, 5.66, 0.275], [4.625, 5.352, 4.114], [6.07, 1.069, 0.705], [1.546, 5.355, 10.637], [0.732, 2.612, 10.977], [8.809, 8.693, 4.327], [6.213, 1.535, 3.942], [9.333, 3.171, 4.477], [3.943, 10.327, 0.882], [4.468, 10.396, 9.676], [2.166, 6.494, 6.388], [11.215, 9.532, 2.656], [6.689, 3.905, 3.184], [7.598, 5.976, 5.348], [3.489, 7.731, 8.764], [8.62, 2.591, 1.401], [9.655, 1.426, 9.968], [4.835, 7.396, 1.169], [5.694, 0.967, 7.262], [0.308, 6.769, 4.073], [3.703, 10.788, 3.527], [4.958, 5.3, 9.24], [8.949, 10.79, 0.76], [4.947, 7.033, 6.507], [7.342, 11.231, 9.745], [9.839, 10.692, 7.678], [6.846, 3.294, 6.228], [3.721, 2.888, 3.683], [7.306, 3.059, 9.88], [2.337, 5.75, 2.227], [10.071, 4.489, 10.085], [6.874, 6.724, 2.85], [0.647, 3.414, 2.784], [8.988, 8.033, 1.717], [10.112, 5.608, 5.999], [3.84, 3.68, 6.359], [9.447, 3.091, 7.662], [10.9, 8.807, 6.46], [0.329, 0.142, 5.067], [7.861, 10.989, 5.807], [0.771, 7.894, 0.263], [9.001, 6.951, 10.336], [1.329, 0.816, 2.697], [6.82, 8.677, 10.486], [6.414, 9.515, 1.747]], "Zr": [[9.269, 9.843, 2.665], [2.221, 2.452, 7.008], [7.912, 1.547, 11.095], [1.411, 4.121, 0.998], [8.517, 4.463, 6.512], [11.173, 1.968, 4.016], [8.922, 9.374, 6.28], [8.139, 4.985, 10.061], [0.734, 10.708, 6.962], [0.22, 6.923, 6.549], [1.693, 10.29, 3.783], [5.352, 3.368, 4.674], [5.892, 6.775, 4.704], [10.983, 6.401, 10.556], [3.312, 8.35, 6.811], [4.427, 8.983, 2.361], [5.872, 10.437, 11.099], [10.984, 2.809, 9.118], [7.145, 7.604, 0.997]]}}, "structure_relaxed_by_dft": {"cubic_cell_side_angstrom": 11.191, "positions_angstrom": {"Hf": [[4.006, 0.107, 8.01], [0.894, 7.264, 2.189], [7.97, 2.287, 3.216]], "La": [[2.216, 4.791, 4.376], [2.354, 9.2, 10.355], [3.883, 1.392, 2.004], [8.065, 1.112, 7.65], [4.901, 5.137, 1.577], [9.155, 6.077, 3.502], [11.042, 0.687, 0.741], [9.226, 9.542, 9.812], [5.525, 10.86, 5.144], [2.713, 5.486, 8.612], [5.981, 7.353, 8.594], [5.423, 3.319, 8.256]], "O": [[0.351, 6.884, 8.492], [5.184, 8.625, 4.248], [4.785, 9.631, 6.975], [2.835, 0.577, 6.348], [3.491, 1.99, 8.62], [7.566, 5.306, 8.127], [2.248, 9.898, 8.075], [1.986, 9.258, 5.537], [0.318, 10.338, 10.389], [1.182, 3.827, 8.045], [1.061, 2.946, 5.34], [0.654, 1.269, 7.866], [7.909, 8.464, 7.703], [9.432, 0.703, 3.223], [3.306, 3.465, 0.981], [2.417, 8.564, 2.644], [10.918, 5.72, 1.354], [6.908, 5.625, 0.292], [4.63, 5.372, 4.097], [6.072, 1.083, 0.739], [1.553, 5.335, 10.553], [0.734, 2.596, 10.941], [8.676, 8.614, 4.314], [6.151, 1.552, 3.879], [9.276, 3.192, 4.438], [3.947, 10.317, 0.897], [4.479, 10.31, 9.659], [2.184, 6.456, 6.311], [11.149, 9.46, 2.692], [6.693, 3.909, 3.132], [7.562, 5.866, 5.287], [3.457, 7.7, 8.738], [8.658, 2.592, 1.383], [9.624, 1.382, 9.922], [4.814, 7.405, 1.123], [5.667, 0.968, 7.292], [0.273, 6.738, 4.056], [3.682, 10.742, 3.523], [4.925, 5.264, 9.279], [8.884, 10.74, 0.77], [4.953, 6.991, 6.508], [7.306, 11.191, 9.715], [9.787, 10.624, 7.663], [6.826, 3.227, 6.215], [3.71, 2.897, 3.741], [7.272, 3.034, 9.828], [2.309, 5.773, 2.194], [10.05, 4.467, 10.026], [6.833, 6.707, 2.832], [0.606, 3.4, 2.749], [9.013, 7.957, 1.715], [10.068, 5.584, 5.976], [3.827, 3.704, 6.382], [9.43, 3.051, 7.632], [10.811, 8.787, 6.375], [0.335, 0.168, 5.059], [7.797, 10.963, 5.752], [0.725, 7.871, 0.231], [8.956, 6.924, 10.279], [1.337, 0.807, 2.686], [6.816, 8.653, 10.466], [6.436, 9.476, 1.784]], "Zr": [[9.179, 9.768, 2.676], [2.231, 2.424, 6.943], [7.896, 1.548, 11.052], [1.392, 4.135, 0.987], [8.491, 4.431, 6.497], [11.122, 1.987, 4.011], [8.828, 9.327, 6.244], [8.118, 4.956, 10.014], [0.7, 10.637, 6.931], [0.229, 6.922, 6.421], [1.669, 10.247, 3.766], [5.375, 3.414, 4.656], [5.905, 6.791, 4.699], [10.954, 6.374, 10.439], [3.311, 8.313, 6.794], [4.419, 8.961, 2.37], [5.873, 10.398, 11.083], [10.968, 2.763, 9.078], [7.165, 7.565, 0.993]]}}, "run_times": ["melt and quench on the learned potential PET-MAD-S 1.6 (with VASP's single points, to correct its pressure), 6 runs (96 to 104 atoms): 6,979 to 11,351 s each on 4 vCPUs (AMD EPYC).", "r²SCAN+rVV10 relaxation in VASP, 6 runs (96 to 104 atoms): 414 to 982 s each on 16 vCPUs (AMD EPYC, Intel Xeon).", "r²SCAN response to a field in VASP, 4 runs (99 to 104 atoms): 2,636 to 5,887 s each on 16 vCPUs (AMD EPYC).", "r²SCAN+rVV10 force constants in VASP, 4 runs (99 to 104 atoms): 734 to 1,305 s each on 16 vCPUs (AMD EPYC).", "r²SCAN+rVV10 elastic constants in VASP, 5 runs (99 to 104 atoms): 1,178 to 2,283 s each on 16 vCPUs (AMD EPYC, Intel Xeon).", "HSE06 levels in VASP, 4 runs (99 to 104 atoms): 374 to 587 s each on 16 vCPUs (AMD EPYC, Intel Xeon).", "r²SCAN optical spectrum in VASP, 4 runs (99 to 104 atoms): 1,081 to 1,777 s each on 16 vCPUs (AMD EPYC, Intel Xeon).", "r²SCAN response to a field in VASP (again, by damped steps, as the Born charges had missed their sum rule) (101 atoms): 7,551 s on 16 vCPUs (AMD EPYC).", "r²SCAN+rVV10 elastic constants in VASP, with no result: 1,789 s on 16 vCPUs (AMD EPYC)."]}